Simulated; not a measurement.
{"formula": "RbSmSe2", "space_group": "R-3m", "property": "dielectric response", "method": {"name": "r²SCAN perturbation theory for the field, and r²SCAN+rVV10 finite displacements for the vibrations, at 0 K", "program": "our DFT code", "known_error": "In our tests against measurements, in r²SCAN, electronic permittivities of main-group and closed-shell compounds were typically 4% too high (65 crystals), and static ones under 20 were 4% off (85, mostly measured at room temperature), but no tested crystal had 4f in the core without being an oxide."}, "notes": ["The indices and the reflectance, at normal incidence, hold well below the gap and above the vibrations, and the polarisability is by Clausius and Mossotti's relation. A single permittivity is a mean over directions, and the single index and the reflectance follow from the mean electronic permittivity. The principal indices are listed lowest first, and the birefringence is their spread.", "Tensors have x along a and y in the plane of a and b, and a Born tensor is that of the atom at its site's listed position, with a row for each direction of the field.", "The listed frequencies are harmonic, at Γ and transverse, with each degenerate set given once. Stability away from Γ wasn't calculated.", "The remaining notes are on the crystal's structure and ground state.", "Sm is calculated as trivalent, with its 4f electrons held in the core, so their moment and levels are left out. Its PAW file is pslibrary's, regenerated with an added f projector that was set by agreement with VASP.", "Sm's empty 4f level may really lie below the conduction band, and narrow the gap.", "The gap in r²SCAN+rVV10 is usually too narrow, unless a real 4f level lies inside it."], "structure": {"cell": {"a": 4.277, "c": 23.718}, "sites": [["Rb", "3a", 0, 0, 0], ["Sm", "3b", 0, 0, 0.5], ["Se", "6c", 0, 0, 0.2337]], "relaxed_in": "r²SCAN+rVV10", "starting_structure": "a measured one from the Crystallography Open Database"}, "values": {"static_permittivity": 11.9, "electronic_permittivity": 5.04, "ionic_permittivity": 6.82, "refractive_index": 2.25, "principal_refractive_indices": [2.047, 2.339, 2.339], "birefringence": 0.292, "reflectance_below_the_gap": 0.147, "electronic_polarisability_Å3_per_formula_unit": 17.2, "static_permittivity_tensor": [[14.1, 0, 0], [0, 14.1, 0], [0, 0, 7.36]], "electronic_permittivity_tensor": [[5.47, 0, 0], [0, 5.47, 0], [0, 0, 4.19]], "born_charges_e": [{"site": "Rb", "mean": 1.28, "tensor": [[1.01, 0, 0], [0, 1.01, 0], [0, 0, 1.82]]}, {"site": "Sm", "mean": 3.59, "tensor": [[4.45, 0, 0], [0, 4.45, 0], [0, 0, 1.87]]}, {"site": "Se", "mean": -2.43, "tensor": [[-2.73, 0, 0], [0, -2.73, 0], [0, 0, -1.84]]}], "infrared_active_frequencies_cm-1": [72, 111, 123, 174], "permittivity_that_each_adds": [0.0, 0.7, 5.76, 0.35], "other_optical_frequencies_cm-1": [129, 162], "highest_polar_longitudinal_frequency_cm-1": 200}, "ground_state": {"method": "r²SCAN+rVV10", "program": "our DFT code", "energy_above_hull_meV_per_atom": 0, "magnetic_order_without_4f_moments": "none"}, "notes_on_the_results": {"notes": ["Of the 6.82 that the ions add to the mean permittivity, 5.76 comes from the vibration at 123 cm⁻¹ (kinetic energy 57% Se and 39% Sm) and 0.70 from that at 111 cm⁻¹ (77% Rb and 17% Se). The polar vibrations' mean frequency, weighted by what each adds and taken over inverse squares, is 123 cm⁻¹.", "The lowest optical vibration's kinetic energy is 74% Rb and 23% Sm, and the highest one's 56% Sm and 43% Se.", "The structure's symmetry forbids piezoelectricity."]}, "run_times": {"this_property": ["Our DFT code, r²SCAN+rVV10 finite-difference Γ-point phonons with their ground state (4 atoms, 196 k-points): 94 s on 16 vCPUs (AMD EPYC).", "Our DFT code, r²SCAN DFPT permittivity and Born charges with their ground state (4 atoms, 196 k-points, 256-point k-mesh for the field's response in a reduced basis, 672-point k-mesh for the sum of the electric susceptibility): 3.1 min on 4 vCPUs (AMD EPYC).", "Together these used 38 vCPU-minutes."]}}